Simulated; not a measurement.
{"material": "amorphous SiO₂/largely crystalline HfO₂ with an oxide layer of 75% Sc and 25% Sm", "family": "dipole layers between amorphous silica and largely crystalline hafnia", "design": {"dopant": "Sm", "codopant": "Sc", "share": 75}, "added_cations_1e14_per_cm2": {"Sc": 5.44, "Sm": 1.81}, "method": "Learned potentials made this structure. NEP89 quenched the two films, and PET-MAD relaxed them, and then, with every mass set to 25 u, melted the middle of the stack at 5000 K, held it at 3200 K for 4.5 ps, cooled it to 1400 K in 9 ps and then to 100 K, and relaxed it. r²SCAN in our DFT code at 500 eV (PAW, Γ point, dipole correction) then relaxed it for up to 12 steps, towards 0.12 eV/Å. Atoms tagged 0 stayed where the potentials put them, and those tagged 2 moved as one body. The undoped stacks' and crystalline oxides' values were calculated beforehand in our DFT code, with the same PAW files. A threshold shift is the vacuum step of a blank, which is the same stack with a layer of HfO₂, less this stack's. The learned potential is poor for open 4f shells, so it melted Y in place of Sm, and only the DFT relaxation tells the two apart. There Sm is trivalent, with its 4f electrons held in the core, so their levels are left out of the gap.", "check_against_measurements": "This method missed its check: for six elements, differences between mean shifts were 0.32 V off, where 0.25 was allowed and predicting no change gives 0.44. That supports a large change's direction, and not its size. The other quantities are unchecked. Measured with Sc alone, in other stacks: −0.05 V for a whole film of its oxide, with fixed charge taken out (Adachi et al., ECS Transactions 11(4), 157, 2007). No measured shift was compared for Sm.", "limits": "There is no silicon channel, gate metal or fixed charge, and the layer was put at the interface by hand. The potentials have no explicit long-range electrostatics. PET-MAD's energies favour large dipoles more than r²SCAN's do, so it probably exaggerates differences between layers. The slab's free faces can set its gap. The melt's height is fixed by an assumed volume for each oxide, which the added thickness mostly repeats.", "note": "This is one small glass. Its step scatters from glass to glass by 0.6 to 1.2 V, depending on the layer, so only the mean of many is a prediction. A state's shares are as our DFT code divides it among the atoms, and another division would give other shares.", "caution": "Some of these results are doubtful; see the notes after them.", "zero_of_the_shifts": "The blank only adds HfO₂ to HfO₂, which should shift nothing, yet its vacuum step lies 0.26 ± 0.05 V from that of the stack with no layer, for an unknown cause. So the zero of these shifts is unsure by about that much, and those from the blank were mostly more negative than the measured ones. This layer's mean shift is negative from the blank and positive from the stack with no layer, so the calculation doesn't show which way it moves a threshold.", "threshold_shift_of_all_cells_V": {"mean": -0.193, "standard_error": 0.064, "cells": 128, "mean_from_the_stack_with_no_layer": 0.072}, "r2SCAN": {"vacuum_step_hafnia_less_silica_eV": -1.656, "slab_gap_eV": 3.852, "highest_filled_state_shares": {"Si": 0.0, "O": 0.93, "Hf": 0.02, "Sc": 0.04, "Sm": 0.01}, "lowest_empty_state_shares": {"Si": 0.0, "O": 0.39, "Hf": 0.61, "Sc": 0.0, "Sm": 0.0}, "threshold_shift_V": 0.251, "largest_force_left_eV_per_angstrom": 0.066, "dopants": {"Sc": {"effective_coordination_number": 4.02, "oxygen_bond_angstrom": 2.014, "share_of_its_oxygens_on_Si": 0.56, "share_of_its_oxygens_on_Hf": 0.33}, "Sm": {"effective_coordination_number": 5.38, "oxygen_bond_angstrom": 2.329, "share_of_its_oxygens_on_Si": 0.22, "share_of_its_oxygens_on_Hf": 0.78}}, "Si_O_Si_bridges": 41, "oxygens_on_one_Si": 14, "O_O_bonds": 0}, "structure_from_the_learned_potentials": {"cell_angstrom": [10.5, 10.5, 29.0], "elements": "Si O Si O O Si Si O Si O O O O Si O Si O O O O Si O Si O O Si Si Si O O O O Si O O Si O O O Si O O O Si O Si O O O O O O O Si Si O O O O O O O Si Si Si O Si O O Si O O O Hf O O O Hf Hf O Hf O O O O O O O O O O Hf O O O Hf O O O Hf O O O O O Hf O O O Hf O Hf O Hf Hf O Hf O O O O O Hf Hf O Hf Hf O O O Hf O Hf Hf O O Hf O O O Hf O Hf Hf Sc Sc Sm Sc O O O Sm Sc O Sc O O O O Sc O O O O", "tags": "00001100011011111111101000011110101011010100110101001100111000000000110012211121221212212221111111212211222122122122121112221111221221122122211111111111111111111111", "positions_angstrom": [[4.75, 7.036, 8.752], [2.42, 5.132, 6.006], [0.911, 1.338, 6.271], [9.968, 1.146, 5.502], [8.493, 1.433, 12.146], [7.496, 5.827, 9.423], [4.015, 5.354, 6.384], [6.361, 6.863, 8.962], [9.177, 10.267, 5.935], [8.599, 9.395, 11.487], [6.274, 0.215, 12.602], [8.077, 5.046, 8.104], [0.913, 5.528, 12.006], [2.98, 0.027, 9.812], [7.051, 4.652, 10.446], [4.056, 0.834, 15.04], [0.384, 3.72, 10.119], [5.454, 4.807, 15.242], [4.393, 0.547, 9.155], [2.118, 9.202, 9.22], [1.278, 5.046, 10.533], [4.184, 5.686, 7.992], [2.38, 5.954, 15.138], [8.884, 2.545, 8.217], [4.571, 6.675, 5.596], [6.017, 2.934, 6.359], [1.333, 4.062, 6.6], [6.847, 1.37, 11.716], [3.141, 10.026, 14.57], [0.849, 6.421, 14.586], [2.186, 1.525, 9.805], [9.097, 10.41, 7.575], [0.75, 6.81, 12.976], [2.568, 8.235, 5.615], [2.68, 4.172, 10.47], [8.727, 3.839, 7.243], [3.459, 1.265, 16.474], [6.77, 1.266, 10.074], [7.56, 3.459, 6.154], [9.254, 7.946, 11.103], [10.188, 4.301, 6.606], [6.327, 2.849, 12.212], [1.618, 2.688, 5.765], [0.97, 7.788, 8.968], [1.291, 6.284, 9.436], [9.521, 0.298, 11.509], [4.386, 8.223, 7.692], [0.294, 0.082, 12.432], [6.209, 0.022, 7.61], [9.806, 0.747, 9.989], [0.701, 8.116, 7.433], [10.209, 9.089, 5.414], [10.355, 8.317, 9.994], [1.83, 3.053, 9.534], [6.171, 10.5, 5.98], [0.667, 1.459, 7.87], [8.442, 6.754, 10.39], [7.664, 4.823, 13.192], [4.147, 7.194, 10.232], [5.818, 1.536, 5.519], [7.659, 10.104, 5.405], [1.819, 3.884, 8.121], [4.148, 8.184, 6.069], [5.887, 1.155, 8.72], [1.2, 8.951, 6.129], [4.926, 4.071, 5.966], [9.696, 1.158, 8.461], [5.078, 9.391, 5.479], [9.817, 7.453, 12.566], [6.629, 4.45, 11.983], [1.77, 10.483, 6.14], [5.759, 2.565, 7.929], [4.228, 0.539, 19.32], [4.223, 2.516, 23.171], [0.223, 9.52, 21.583], [6.55, 7.927, 15.551], [1.769, 9.546, 18.063], [5.511, 9.425, 19.363], [6.889, 7.766, 22.068], [9.361, 5.207, 18.142], [4.226, 6.015, 23.17], [3.08, 0.767, 23.593], [1.402, 0.808, 19.978], [5.522, 7.765, 23.54], [1.281, 6.21, 17.874], [0.225, 6.018, 21.582], [5.474, 9.519, 21.584], [6.909, 9.512, 17.973], [0.27, 4.266, 23.537], [7.999, 2.516, 21.779], [8.002, 6.017, 21.777], [2.352, 4.322, 18.066], [4.378, 8.825, 17.479], [7.983, 1.455, 15.219], [6.348, 2.542, 17.738], [5.502, 6.216, 19.474], [1.428, 7.726, 19.944], [1.197, 2.492, 17.882], [8.33, 4.267, 23.59], [0.009, 6.206, 19.399], [5.471, 2.518, 21.584], [3.082, 7.767, 23.592], [5.45, 10.47, 15.315], [1.101, 4.311, 19.807], [0.22, 2.515, 21.58], [9.475, 2.515, 23.167], [3.079, 4.267, 23.595], [4.056, 2.069, 14.053], [5.521, 4.266, 23.54], [9.478, 9.516, 23.171], [6.664, 0.754, 19.961], [9.474, 6.015, 23.168], [0.273, 0.768, 23.54], [7.532, 4.241, 17.88], [1.638, 4.267, 22.067], [2.752, 9.518, 21.78], [2.649, 0.987, 18.191], [5.474, 6.016, 21.583], [6.705, 7.771, 20.004], [8.816, 6.698, 15.777], [9.631, 0.48, 18.886], [8.332, 0.768, 23.595], [4.225, 9.517, 23.169], [6.888, 0.767, 22.069], [3.048, 7.197, 15.97], [0.276, 9.484, 19.437], [4.613, 8.539, 15.379], [9.528, 7.965, 18.789], [2.749, 2.518, 21.782], [2.752, 6.016, 21.78], [5.412, 2.299, 19.461], [5.522, 0.768, 23.542], [1.638, 0.766, 22.065], [2.867, 7.684, 18.202], [3.797, 5.704, 18.44], [8.0, 9.517, 21.786], [1.64, 7.767, 22.066], [3.585, 2.924, 18.816], [8.331, 7.764, 23.594], [0.272, 7.768, 23.538], [6.888, 4.267, 22.066], [8.031, 4.263, 15.945], [8.063, 8.024, 17.128], [10.464, 2.33, 19.444], [4.429, 3.996, 13.887], [2.107, 9.842, 12.82], [7.422, 10.08, 14.35], [10.058, 5.176, 16.028], [6.731, 6.154, 17.848], [6.389, 4.277, 19.823], [10.226, 3.765, 14.725], [7.959, 0.885, 17.436], [8.551, 3.093, 14.268], [3.117, 5.557, 13.766], [3.959, 6.84, 12.185], [4.171, 7.832, 19.746], [8.767, 2.799, 18.616], [3.228, 10.229, 11.371], [2.162, 4.642, 16.066], [7.031, 5.878, 14.966], [5.215, 5.155, 12.302], [8.742, 9.573, 16.187], [4.81, 7.906, 13.516], [1.973, 7.817, 12.641]]}, "structure_after_r2SCAN": {"cell_angstrom": [10.5, 10.5, 29.0], "elements": "Si O Si O O Si Si O Si O O O O Si O Si O O O O Si O Si O O Si Si Si O O O O Si O O Si O O O Si O O O Si O Si O O O O O O O Si Si O O O O O O O Si Si Si O Si O O Si O O O Hf O O O Hf Hf O Hf O O O O O O O O O O Hf O O O Hf O O O Hf O O O O O Hf O O O Hf O Hf O Hf Hf O Hf O O O O O Hf Hf O Hf Hf O O O Hf O Hf Hf O O Hf O O O Hf O Hf Hf Sc Sc Sm Sc O O O Sm Sc O Sc O O O O Sc O O O O", "tags": "00001100011011111111101000011110101011010100110101001100111000000000110012211121221212212221111111212211222122122122121112221111221221122122211111111111111111111111", "positions_angstrom": [[4.75, 7.036, 8.752], [2.42, 5.132, 6.006], [0.911, 1.338, 6.271], [9.968, 1.146, 5.502], [8.366, 1.382, 12.113], [7.465, 5.795, 9.405], [4.015, 5.354, 6.384], [6.361, 6.863, 8.962], [9.177, 10.267, 5.935], [8.476, 9.389, 11.368], [6.091, 0.1, 12.379], [8.077, 5.046, 8.104], [0.525, 5.49, 11.887], [2.97, 0.016, 9.807], [6.96, 4.603, 10.371], [3.893, 0.661, 14.884], [0.277, 3.648, 10.014], [5.152, 4.601, 15.018], [4.409, 0.539, 9.2], [2.103, 9.193, 9.201], [1.081, 5.009, 10.478], [4.184, 5.686, 7.992], [2.155, 5.732, 14.941], [8.884, 2.545, 8.217], [4.571, 6.675, 5.596], [6.017, 2.934, 6.359], [1.333, 4.062, 6.6], [6.736, 1.307, 11.638], [2.959, 9.841, 14.468], [0.628, 6.271, 14.468], [2.202, 1.534, 9.793], [9.097, 10.41, 7.575], [0.524, 6.748, 12.896], [2.568, 8.235, 5.615], [2.518, 4.187, 10.534], [8.727, 3.839, 7.243], [3.258, 1.129, 16.289], [6.826, 1.275, 10.01], [7.56, 3.459, 6.154], [9.176, 7.945, 11.04], [10.188, 4.301, 6.606], [6.194, 2.768, 12.145], [1.618, 2.688, 5.765], [0.97, 7.788, 8.968], [1.219, 6.26, 9.406], [9.417, 0.276, 11.468], [4.386, 8.223, 7.692], [0.145, 0.016, 12.43], [6.209, 0.022, 7.61], [9.798, 0.757, 9.99], [0.701, 8.116, 7.433], [10.209, 9.089, 5.414], [10.344, 8.313, 10.002], [1.78, 3.042, 9.522], [6.171, 10.5, 5.98], [0.667, 1.459, 7.87], [8.43, 6.702, 10.359], [7.493, 4.767, 13.066], [4.079, 7.202, 10.185], [5.818, 1.536, 5.519], [7.659, 10.104, 5.405], [1.819, 3.884, 8.121], [4.148, 8.184, 6.069], [5.887, 1.155, 8.72], [1.2, 8.951, 6.129], [4.926, 4.071, 5.966], [9.696, 1.158, 8.461], [5.078, 9.391, 5.479], [9.635, 7.521, 12.562], [6.466, 4.374, 11.877], [1.77, 10.483, 6.14], [5.759, 2.565, 7.929], [3.858, 0.338, 19.078], [3.825, 2.31, 22.907], [-0.175, 9.313, 21.319], [6.298, 7.735, 15.365], [1.408, 9.345, 17.783], [5.143, 9.223, 19.104], [6.491, 7.56, 21.804], [8.942, 5.079, 17.946], [3.828, 5.808, 22.906], [2.682, 0.56, 23.329], [1.06, 0.604, 19.718], [5.124, 7.558, 23.277], [0.895, 5.98, 17.572], [-0.173, 5.812, 21.319], [5.076, 9.312, 21.32], [6.565, 9.244, 17.741], [-0.128, 4.059, 23.274], [7.601, 2.31, 21.516], [7.604, 5.81, 21.514], [2.016, 4.094, 17.821], [4.017, 8.678, 17.275], [7.81, 1.213, 14.944], [5.948, 2.379, 17.482], [5.133, 6.003, 19.211], [1.085, 7.522, 19.672], [0.846, 2.281, 17.609], [7.932, 4.06, 23.327], [-0.332, 6.002, 19.148], [5.073, 2.311, 21.32], [2.684, 7.561, 23.328], [5.28, 10.296, 15.164], [0.735, 4.107, 19.551], [-0.178, 2.309, 21.316], [9.077, 2.309, 22.903], [2.681, 4.06, 23.332], [3.868, 1.844, 13.838], [5.123, 4.059, 23.276], [9.08, 9.309, 22.907], [6.29, 0.55, 19.688], [9.076, 5.809, 22.904], [-0.125, 0.561, 23.276], [7.16, 4.041, 17.634], [1.24, 4.06, 21.803], [2.354, 9.311, 21.517], [2.305, 0.77, 17.923], [5.076, 5.809, 21.319], [6.33, 7.55, 19.747], [8.525, 6.508, 15.551], [9.287, 0.297, 18.668], [7.934, 0.562, 23.331], [3.827, 9.31, 22.906], [6.49, 0.56, 21.805], [2.836, 6.969, 15.766], [-0.071, 9.293, 19.17], [4.379, 8.367, 15.221], [9.185, 7.769, 18.601], [2.351, 2.311, 21.518], [2.354, 5.809, 21.517], [5.037, 2.098, 19.207], [5.124, 0.562, 23.278], [1.24, 0.559, 21.802], [2.512, 7.479, 17.946], [3.412, 5.502, 18.223], [7.602, 9.31, 21.523], [1.242, 7.56, 21.802], [3.208, 2.71, 18.611], [7.933, 7.557, 23.33], [-0.126, 7.561, 23.275], [6.489, 4.06, 21.802], [7.734, 4.047, 15.734], [7.774, 7.792, 16.959], [10.118, 2.132, 19.182], [4.166, 3.788, 13.647], [1.94, 9.726, 12.73], [7.286, 9.747, 14.07], [9.751, 5.008, 15.854], [6.339, 5.939, 17.567], [6.01, 4.076, 19.579], [9.983, 3.612, 14.557], [7.585, 0.681, 17.17], [8.33, 2.904, 14.065], [2.846, 5.362, 13.539], [3.761, 6.687, 12.058], [3.801, 7.626, 19.491], [8.417, 2.643, 18.403], [3.128, 10.195, 11.367], [1.979, 4.4, 15.832], [6.734, 5.695, 14.802], [5.024, 5.024, 12.146], [8.522, 9.311, 16.045], [4.626, 7.744, 13.364], [1.788, 7.691, 12.526]]}, "notes_on_the_results": {"known_limit": "Where our DFT code holds a lanthanide's 4f shell in the core, it uses pslibrary's PAW files with an added f projector. That projector was set by agreement with VASP, so a repeat in VASP isn't wholly independent. "}, "run_times": ["melt and quench of 2 cells with the learned potential PET-MAD, 64 runs (164 atoms): 2,531 to 5,647 s each on 4 vCPUs (AMD EPYC, Intel Xeon).", "r²SCAN relaxation in our DFT code, 128 runs (164 atoms): 131 to 772 s each on 16 vCPUs (AMD EPYC, Intel Xeon).", "HSE06 single point in our DFT code, 4 runs (164 atoms): 539 to 1,003 s each on 16 vCPUs (AMD EPYC, Intel Xeon)."]}